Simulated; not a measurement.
{"material": "amorphous Si₄₂B₃₁Y₂₇ oxynitride with 48% N", "family": "silicate glasses and oxynitrides", "design": {"base": "Si", "second": "B", "second_percent": 31, "third": "Y", "third_percent": 27, "fourth": null, "fourth_percent": 0, "nitrogen": 48}, "nominal_atomic_percent": {"B": 13.03, "N": 27.82, "O": 30.14, "Si": 17.65, "Y": 11.35}, "method": "One cell of this glass, which learned potentials quenched from the melt and DFT then relaxed. One cell's values scatter about the glass's. Springs kept the hot anions from pairing. So fast a quench leaves more disorder than a real glass has, and the composition may really crystallise or unmix. VASP then calculated the cells in r²SCAN+rVV10 at one k-point, without spin. A cell counts as relaxed if no force is over 0.15 eV/Å. A learned potential proposes how the ions follow a strain or a field, and directions in which it slides are pinned. That can leave one cell's modulus a fifth too high. The moduli are Voigt's averages, an upper bound. Neighbours are counted within 1.32 times the cation's usual distance to its three nearest anions, and their means are over the cations. The mean bond length averages each kind of bond's median. The formation energy is from the elements' crystals and molecules, whose runs had their own cutoff and k-meshes, with no correction. The electrons' responses are plain r²SCAN's. The spectrum is of independent electrons on a finer mesh, with the empty bands raised by HSE06's shift. Tauc's line is fitted where α is 30,000 to 200,000 per cm, and no gap is given where it ends well below the cells' lowest transitions. The index is at 633 nm, from ε∞ in a finite field, with that spectrum's dispersion.", "check_against_measurements": {"summary": "Against measurements on dense films and bulk glasses of oxides and oxynitrides, this method's mean error, and its root-mean-square error in a change, were: density 1% low and 5% (45 cases); Young's modulus 18% low and 21% (29 cases); index 1% high and 3% (34 cases); dielectric constant κ 3% low and 37% (76 cases); Tauc gap 13% low and 23% (31 cases, and 1 with no value). Over amorphous materials of all sorts, they were 1% high and 2% for 50 bond lengths, and 1% high and 13% for 53 coordination numbers. No formation energy or thermal conductivity was compared.", "properties": {"density": {"bar": "met", "least_change_taken_as_resolved": "12%"}, "Young's modulus": {"bar": "missed, with an error in a change of 21% (23% among films), against a bar of 11% and 64% for predicting no change", "least_change_taken_as_resolved": "26%"}, "refractive index": {"bar": "missed, with an error in a change of 4.1% among films, against a bar of 3.5% and 19% for predicting no change", "least_change_taken_as_resolved": "7%"}, "dielectric constant κ": {"bar": "missed, with an error in a change of 37% (45% among films), against a bar of 15% and 90% for predicting no change", "least_change_taken_as_resolved": "57%"}, "Tauc gap": {"bar": "missed, with an error in a change of 23%, against a bar of 9% and 39% for predicting no change", "least_change_taken_as_resolved": "26%"}, "mean bond length": {"bar": "missed, with an error in a change of 2.7% among films, against a bar of 2% and 22% for predicting no change", "least_change_taken_as_resolved": "4%"}, "mean coordination number": {"bar": "missed, with an error in a change of 13% (15% among films), against a bar of 10% and 69% for predicting no change", "least_change_taken_as_resolved": "17%"}}}, "caution": "Some of these results are doubtful; see the notes after them.", "atoms_in_the_cell": {"B": 13, "N": 29, "O": 30, "Si": 18, "Y": 12}, "density_g_per_cm3": 3.42, "youngs_modulus_gpa": 110.492, "mean_coordination": 4.279, "mean_bond_length_angstrom": 1.9, "formation_energy_ev_per_atom": -2.141, "bulk_modulus_gpa": 92.586, "shear_modulus_gpa": 42.461, "failures": [], "structure_from_the_learned_potential": {"cubic_cell_side_angstrom": 10.822, "positions_angstrom": {"B": [[3.889, 6.807, 9.491], [6.427, 5.051, 8.445], [9.08, 0.397, 5.256], [8.09, 9.601, 6.788], [0.473, 3.134, 6.211], [6.995, 6.579, 3.74], [7.161, 2.87, 9.213], [1.217, 1.934, 10.39], [4.359, 2.479, 1.759], [10.411, 6.314, 9.217], [8.625, 7.536, 5.097], [3.134, 1.076, 3.215], [9.499, 10.624, 2.962]], "N": [[0.802, 8.652, 3.927], [8.916, 10.631, 1.796], [4.303, 8.078, 8.981], [3.014, 7.91, 2.626], [5.07, 0.658, 9.587], [0.735, 1.358, 0.732], [0.165, 6.36, 7.912], [7.924, 8.48, 5.877], [5.811, 6.01, 3.792], [0.414, 2.087, 7.233], [1.98, 1.227, 9.335], [1.007, 3.316, 9.812], [5.401, 1.24, 1.732], [10.125, 0.169, 4.123], [9.222, 10.629, 6.557], [4.462, 6.175, 10.577], [7.366, 3.948, 8.271], [8.226, 7.074, 3.708], [0.854, 9.197, 1.11], [6.573, 2.917, 10.582], [10.213, 4.07, 6.155], [1.518, 5.867, 5.887], [7.061, 9.696, 7.851], [1.364, 9.084, 9.138], [10.435, 4.412, 1.217], [1.997, 10.506, 5.606], [4.2, 0.457, 3.934], [1.96, 0.221, 2.872], [7.244, 1.606, 8.499]], "O": [[4.409, 9.204, 5.649], [9.667, 6.772, 5.6], [1.65, 3.189, 5.45], [4.538, 6.296, 6.088], [7.628, 3.088, 2.364], [9.693, 5.199, 9.557], [8.263, 8.176, 0.59], [5.568, 8.135, 1.498], [2.421, 5.018, 1.215], [7.18, 5.395, 0.995], [3.034, 10.566, 0.34], [0.512, 6.725, 2.024], [9.821, 9.803, 10.117], [5.112, 4.613, 8.55], [4.579, 1.002, 6.383], [5.511, 3.71, 5.331], [10.559, 7.226, 10.249], [6.716, 6.402, 8.43], [3.292, 2.34, 2.674], [0.983, 4.665, 3.468], [3.311, 10.32, 8.13], [5.175, 3.77, 1.976], [9.291, 2.709, 10.399], [3.44, 4.947, 4.203], [2.715, 6.132, 8.803], [7.229, 10.369, 10.467], [3.959, 2.489, 0.315], [8.081, 1.34, 4.985], [2.995, 3.287, 7.936], [2.353, 7.984, 7.113]], "Si": [[1.617, 2.571, 8.329], [5.452, 1.671, 0.101], [3.386, 0.295, 9.584], [8.562, 9.751, 0.357], [1.94, 4.623, 4.757], [1.057, 10.283, 4.193], [10.316, 3.95, 10.39], [1.343, 8.135, 2.415], [4.913, 5.199, 4.974], [1.798, 6.484, 7.493], [1.543, 10.795, 1.214], [0.991, 5.116, 1.906], [6.7, 0.083, 8.945], [6.709, 3.855, 1.229], [0.302, 8.797, 10.344], [3.771, 10.732, 5.514], [2.871, 8.798, 8.477], [10.571, 5.696, 6.328]], "Y": [[9.054, 6.436, 1.619], [6.118, 1.958, 3.837], [4.416, 9.756, 2.082], [5.889, 7.963, 6.921], [8.819, 2.446, 7.119], [3.368, 4.328, 10.03], [5.184, 2.753, 7.376], [2.791, 7.86, 4.922], [9.569, 2.215, 1.632], [0.621, 10.604, 7.46], [6.267, 7.547, 10.374], [4.323, 6.231, 1.956]]}}, "structure_relaxed_by_dft": {"cubic_cell_side_angstrom": 10.806, "positions_angstrom": {"B": [[3.891, 6.802, 9.485], [6.423, 5.05, 8.421], [9.071, 0.381, 5.258], [8.08, 9.58, 6.796], [0.467, 3.125, 6.177], [6.993, 6.596, 3.735], [7.158, 2.857, 9.194], [1.206, 1.943, 10.371], [4.347, 2.472, 1.763], [10.379, 6.301, 9.199], [8.623, 7.549, 5.073], [3.119, 1.075, 3.223], [9.479, 10.595, 2.969]], "N": [[0.799, 8.627, 3.932], [8.891, 10.622, 1.803], [4.304, 8.07, 8.973], [3.016, 7.901, 2.615], [5.065, 0.631, 9.58], [0.723, 1.352, 0.719], [0.156, 6.336, 7.899], [7.913, 8.498, 5.844], [5.801, 6.041, 3.819], [0.418, 2.079, 7.204], [1.989, 1.246, 9.319], [0.978, 3.32, 9.776], [5.381, 1.245, 1.739], [10.109, 0.156, 4.129], [9.212, 10.615, 6.57], [4.473, 6.166, 10.563], [7.334, 3.93, 8.247], [8.226, 7.092, 3.686], [0.842, 9.186, 1.118], [6.554, 2.909, 10.558], [10.188, 4.059, 6.126], [1.517, 5.843, 5.882], [7.058, 9.643, 7.872], [1.367, 9.07, 9.134], [10.429, 4.405, 1.211], [2.001, 10.493, 5.603], [4.196, 0.455, 3.931], [1.949, 0.217, 2.873], [7.232, 1.59, 8.475]], "O": [[4.398, 9.182, 5.657], [9.654, 6.777, 5.592], [1.646, 3.172, 5.413], [4.528, 6.259, 6.121], [7.618, 3.088, 2.351], [9.647, 5.192, 9.547], [8.25, 8.174, 0.598], [5.577, 8.113, 1.49], [2.424, 5.009, 1.198], [7.167, 5.398, 0.984], [3.025, 10.55, 0.338], [0.515, 6.719, 2.009], [9.803, 9.795, 10.103], [5.101, 4.624, 8.542], [4.588, 0.999, 6.382], [5.518, 3.702, 5.328], [10.534, 7.215, 10.235], [6.723, 6.4, 8.395], [3.276, 2.34, 2.676], [0.99, 4.682, 3.461], [3.293, 10.307, 8.116], [5.164, 3.781, 1.955], [9.252, 2.703, 10.412], [3.454, 4.94, 4.197], [2.699, 6.126, 8.808], [7.219, 10.379, 10.47], [3.942, 2.468, 0.305], [8.074, 1.33, 4.982], [2.982, 3.31, 7.904], [2.351, 7.966, 7.105]], "Si": [[1.615, 2.576, 8.302], [5.441, 1.656, 0.103], [3.377, 0.302, 9.572], [8.548, 9.748, 0.363], [1.949, 4.614, 4.741], [1.053, 10.26, 4.196], [10.28, 3.943, 10.374], [1.342, 8.121, 2.415], [4.919, 5.192, 4.978], [1.793, 6.466, 7.487], [1.538, 10.782, 1.217], [0.995, 5.114, 1.895], [6.694, 0.072, 8.935], [6.697, 3.853, 1.212], [0.299, 8.783, 10.336], [3.77, 10.72, 5.509], [2.872, 8.781, 8.465], [10.545, 5.682, 6.308]], "Y": [[9.046, 6.429, 1.6], [6.112, 1.958, 3.855], [4.435, 9.736, 2.065], [5.886, 7.944, 6.885], [8.809, 2.427, 7.097], [3.371, 4.316, 10.017], [5.186, 2.754, 7.383], [2.793, 7.843, 4.912], [9.561, 2.214, 1.659], [0.624, 10.584, 7.46], [6.28, 7.537, 10.34], [4.333, 6.217, 1.946]]}}, "notes_on_the_results": {"known_limit": "Over the 6 cells of amorphous Si₄₂B₃₁Y₂₇ oxynitride with 48% N, 7 of the 78 B atoms have only two neighbours. The learned potential's fast quench often leaves such atoms, so boron's coordination here, and the properties that depend on it, needn't be a real glass's."}, "run_times": ["melt and quench on the learned potential PET-MAD-S 1.6 (with VASP's single points, to correct its pressure), 6 runs (100 to 102 atoms): 3,353 to 6,913 s each on 4 vCPUs (AMD EPYC, Intel Xeon).", "r²SCAN+rVV10 relaxation in VASP, 6 runs (100 to 102 atoms): 439 to 975 s each on 16 vCPUs (AMD EPYC).", "r²SCAN response to a field in VASP, 4 runs (100 atoms): 870 to 2,085 s each on 16 vCPUs (AMD EPYC, Intel Xeon).", "r²SCAN+rVV10 force constants in VASP, 4 runs (100 atoms): 542 to 819 s each on 16 vCPUs (AMD EPYC).", "r²SCAN+rVV10 elastic constants in VASP, 6 runs (100 to 102 atoms): 599 to 1,004 s each on 16 vCPUs (AMD EPYC, Intel Xeon).", "HSE06 levels in VASP, 4 runs (100 atoms): 132 to 226 s each on 16 vCPUs (AMD EPYC).", "r²SCAN optical spectrum in VASP, 4 runs (100 atoms): 481 to 741 s each on 16 vCPUs (AMD EPYC, Intel Xeon).", "r²SCAN response to a field in VASP (again, by damped steps, as the Born charges had missed their sum rule) (100 atoms): 2,538 s on 16 vCPUs (AMD EPYC)."]}